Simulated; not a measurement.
{"formula": "C10H10F2S2", "space_group": "P-1", "property": "band gap under pressure", "method": {"name": "r²SCAN+rVV10, from cells of slightly less and more volume with the shape and atoms relaxed, at 0 K", "program": "dft", "known_error": "In our tests of r²SCAN on nine mostly stiff crystals without moments, the gap's dE/d ln V was on average 1.0 eV from the measured one and its dE/dP 7 meV per GPa, though a soft crystal's error per GPa can be many times that."}, "notes": ["Its molecules, chains or layers are only weakly bound to one another, so the modulus, and any slope per GPa, is rough.", "The remaining notes are on the crystal's structure and ground state.", "In a crystal of molecules, the gap in r²SCAN+rVV10 was typically 35 to 45% narrower than by G₀W₀ in our tests."], "structure": {"cell": {"a": 5.18, "b": 7.567, "c": 12.797, "alpha": 83.03, "beta": 84.33, "gamma": 75.15}, "sites": [["C", "2i", 0.0286, 0.4367, 0.2063], ["C", "2i", 0.0157, 0.4229, 0.7168], ["C", "2i", 0.0219, 0.0779, 0.6712], ["C", "2i", 0.1325, 0.1702, 0.0617], ["C", "2i", 0.1041, 0.6923, 0.9403], ["C", "2i", 0.1504, 0.5636, 0.8681], ["C", "2i", 0.2617, 0.2949, 0.204], ["C", "2i", 0.2517, 0.2755, 0.5362], ["C", "2i", 0.2527, 0.0841, 0.5888], ["C", "2i", 0.318, 0.1615, 0.1347], ["H", "2i", 0.0288, 0.9363, 0.7027], ["H", "2i", 0.0619, 0.3379, 0.4999], ["H", "2i", 0.1567, 0.5451, 0.3311], ["H", "2i", 0.1716, 0.8628, 0.3627], ["H", "2i", 0.1734, 0.0687, 0.0055], ["H", "2i", 0.2501, 0.682, 0.9973], ["H", "2i", 0.2368, -0.0008, 0.5271], ["H", "2i", 0.4125, 0.2711, 0.4739], ["H", "2i", 0.4425, 0.0215, 0.6242], ["H", "2i", 0.4998, 0.0523, 0.1404], ["S", "2i", 0.0274, 0.1959, 0.7857], ["S", "2i", 0.3077, 0.4302, 0.6246], ["F", "2i", 0.3793, 0.4308, 0.8702], ["F", "2i", 0.4422, 0.2861, 0.275]], "relaxed_in": "r²SCAN+rVV10", "starting_structure": "a measured one from the Crystallography Open Database"}, "values": {"gap_slope_with_pressure_meV_per_GPa": -108, "gap_slope_with_log_volume_eV": 1.28, "least_direct_gap_slope_with_log_volume_eV": 1.32, "hydrostatic_bulk_modulus_GPa": 11.9}, "ground_state": {"method": "r²SCAN+rVV10", "program": "dft", "energy_above_hull_meV_per_atom": 178, "band_gap_eV": 3.34, "magnetic_order": "none"}, "notes_on_the_results": {"notes": ["With 2% less and more volume (steps of 0.02 in ln V), and the shape and atoms relaxed, the pressure changes by +0.26 and −0.22 GPa, which is a bulk modulus of 11.9 GPa. Each 1% of volume changes a by 0.42%, b by 0.33% and c by 0.30%, and the angles too.", "The r²SCAN+rVV10 gap changes by −26 meV when squeezed and by +26 meV when stretched, so dE/d ln V is 1.28 eV and dE/dP is −108.2 meV per GPa.", "The least direct gap changes by −26 meV when squeezed and by +26 meV when stretched, so its dE/d ln V is 1.32 eV and its dE/dP is −111.2 meV per GPa.", "The remaining notes are on the crystal's structure and ground state.", "Its volume ends 8% smaller than in the measured structure from which it began. The calculation leaves out thermal and zero-point expansion."]}, "run_times": {"this_property": ["r²SCAN+rVV10 relaxation in a fixed cell, 11 runs (48 atoms, 96 k-points): from 22 s (1 step) to 72 s (8 steps) on 16 vCPUs (AMD EPYC), summing to 8.7 min.", "r²SCAN+rVV10 single point with band energies, 3 runs (48 atoms, 24 k-points): from 10 s (bands at 40 k-points) to 14 s (bands at 55 k-points) on 16 vCPUs (AMD EPYC), summing to 36 s.", "Together these used 2.5 vCPU-hours."]}}